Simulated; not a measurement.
{"formula": "C6H8ClNO", "space_group": "P2_1/c", "property": "band gap", "method": {"name": "HSE06, without phonons or spin–orbit coupling, but for the values that name the coupling", "program": "dft", "known_error": "In our tests on crystals of molecules or rare-gas atoms, HSE06's gap was 2 to 4.6 eV narrower than our G₀W₀'s and 3.8 narrower than one measured band gap, though 0.3 above one edge of absorption."}, "notes": ["HSE06's band edges were sought on its k-mesh, at points where the ground state's bands lie at or near their edges, and where its own levels pointed to a narrower gap. So a place that symmetry doesn't fix is usually taken from those bands, and is only rough.", "Coordinates of k are in the reciprocal axes of the conventional cell."], "structure": {"cell": {"a": 6.8, "b": 8.109, "c": 12.509, "beta": 110.66}, "sites": [["C", "4e", 0.1396, 0.1711, 0.4942], ["C", "4e", 0.1487, 0.4005, 0.3563], ["C", "4e", 0.18, 0.1555, 0.9659], ["C", "4e", 0.197, 0.5626, 0.3407], ["C", "4e", 0.2758, 0.6687, 0.434], ["C", "4e", 0.3052, 0.6078, 0.5412], ["H", "4e", -0.0228, 0.138, 0.4429], ["H", "4e", 0.0931, 0.1833, 0.7845], ["H", "4e", 0.1778, 0.6057, 0.2557], ["H", "4e", 0.2414, 0.0895, 0.4664], ["H", "4e", 0.2846, 0.0913, 0.1363], ["H", "4e", 0.3091, 0.0967, 0.6459], ["H", "4e", 0.3166, 0.7047, 0.9233], ["H", "4e", 0.3704, 0.679, 0.6192], ["O", "4e", 0.172, 0.3473, 0.1107], ["N", "4e", 0.2555, 0.05, 0.0533], ["Cl", "4e", 0.4254, 0.0406, 0.3155]], "relaxed_in": "r²SCAN+rVV10", "starting_structure": "a measured one from the Crystallography Open Database"}, "values": {"band_gap_eV": 4.35, "gap_type": "direct", "valence_top_at": "near k = (0.08, 0, −0.37)", "conduction_bottom_at": "near k = (0.08, 0, −0.37)", "least_direct_gap_eV": 4.35, "band_gap_with_spin_orbit_eV": 4.34}, "ground_state": {"method": "r²SCAN+rVV10", "program": "dft", "energy_above_hull_meV_per_atom": 200, "band_gap_eV": 3.4, "magnetic_order": "none"}, "notes_on_the_results": {"notes": ["The conduction bands are as low at Γ, to within 0.01 eV.", "The gap with spin–orbit coupling is HSE06's, less the 0.01 eV that the coupling takes from the gap in r²SCAN on this structure.", "The remaining notes are on the crystal's structure and ground state.", "Another structure of this formula, a measured one (COD 7207517) in space group P2_1/c too, made of separate Cl and C₆H₈ON groups whose atoms are bonded differently, lies 37 meV per atom below the crystal."]}, "run_times": {"this_property": ["HSE06 single point with band energies (68 atoms, 12 k-points, bands at 8 k-points): 59 s on 16 vCPUs (Intel Xeon).", "r²SCAN single point, 2 runs (68 atoms): 8 s (16 k-points) and 27 s (72 k-points) on 16 vCPUs (Intel Xeon).", "r²SCAN single point with band energies, 3 runs (68 atoms, 16 k-points): from 17 s (bands at 11 k-points) to 40 s (bands at 69 k-points) on 16 vCPUs (Intel Xeon), summing to 90 s.", "r²SCAN+SOC single point with band energies (68 atoms, 16 k-points, with a search for the band edges over many further k-points): 46 s on 16 vCPUs (Intel Xeon).", "Together these used 61 vCPU-minutes.", "Of these, the runs added for a study of the band edges with spin–orbit coupling (methods run: r²SCAN, r²SCAN+SOC) used 46 vCPU-minutes.", "A calculation may also rest on runs that weren't added for it."]}}